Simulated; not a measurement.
{"formula": "Bi2SF4", "space_group": "P4_2/mnm", "property": "orbital make-up of the electronic states", "method": {"name": "r²SCAN, with Löwdin's projections of the states", "program": "our DFT code", "known_error": "In our tests on 61 crystals, our DFT code and VASP agreed within 0.05 eV on a centre and 1 point on a share nine times in ten, but another choice of orbitals often changes a share by 10 to 60% of itself, and typically moves a centre by 0.1 eV, or by 0.3 for an early metal's d and 0.7 for a metal's p."}, "notes": ["Our DFT code projects the states on free atoms' orbitals, made orthogonal by Löwdin's method, and our own script averages over energy, so counts and shares are approximate.", "A shell's centre is the mean energy of the middle 80% of its filled states, over all its element's atoms, and its marks are the means around their 10% and 90% points. Its count includes its share of the bonds, so a formally empty shell has one too.", "What a shell has below the lowest energy that is counted, as in the 2s bands of N, O and F, is left out, so its count can be short.", "Energies are from the valence-band top, and states are counted down to −12 eV, or −17 for Bi 6s. A shell may have gaps between its marks, so its centre is a mean and needn't be a level. Weight in a distant band can pull a mark far out, and the centre too.", "The shares of the highest filled and the lowest empty state are means over any states that are degenerate with them. Those within 0.3 eV can differ, since a flatter band nearby can outweigh that state.", "The rest of the states lies in shells that aren't named, such as most elements' outer s, or in no orbital, as between the atoms.", "These states are calculated without spin–orbit coupling, which would split Bi 6p.", "The remaining notes are on the crystal's structure and ground state.", "Without spin–orbit coupling, the gap in r²SCAN of a compound of Pb, Bi or Po can be far wider than the real one, as it is in PbTe and Bi₂Te₃.", "With spin–orbit coupling a gap in r²SCAN is usually too narrow, so it needn't be nearer the real one than the gap without."], "structure": {"cell": {"a": 7.305, "c": 3.895}, "sites": [["Bi", "4f", 0.2839, 0.2839, 0], ["S", "2a", 0, 0, 0], ["F", "8i", 0.1642, 0.5899, 0]], "relaxed_in": "r²SCAN", "starting_structure": "a calculated one from the Alexandria database"}, "values": {"filled_shells": {"Bi 6s": {"electrons_per_atom": 1.9, "centre_eV": -8.93, "lower_mark_eV": -11.2, "upper_mark_eV": -2.0}, "Bi 6p": {"electrons_per_atom": 1.2, "centre_eV": -4.33, "lower_mark_eV": -6.2, "upper_mark_eV": -1.3}, "S 3p": {"electrons_per_atom": 4.7, "centre_eV": -1.5, "lower_mark_eV": -4.9, "upper_mark_eV": -0.4}, "F 2p": {"electrons_per_atom": 5.6, "centre_eV": -3.99, "lower_mark_eV": -5.8, "upper_mark_eV": -2.5}}, "shares_within_0.3_eV_of_the_valence_band_top_percent": {"S 3p": 76, "Bi 6s": 13, "F 2p": 6, "Bi 6p": 3, "the rest": 1}, "shares_within_0.3_eV_of_the_conduction_band_bottom_percent": {"Bi 6p": 86, "S 3p": 5, "F 2p": 3, "the rest": 5}, "shares_of_the_highest_filled_state_percent": {"S 3p": 76, "Bi 6s": 16, "F 2p": 7, "Bi 6p": 1, "the rest": 1}, "shares_of_the_lowest_empty_state_percent": {"Bi 6p": 92, "F 2p": 3, "the rest": 5}}, "ground_state": {"method": "r²SCAN", "program": "our DFT code", "energy_above_hull_meV_per_atom": 52, "magnetic_order": "none"}, "run_times": {"this_property": ["Our DFT code, r²SCAN single point with density of states (14 atoms, 112 k-points, 896-point k-mesh for the density of states): 15 s on 16 vCPUs (AMD EPYC)."]}}